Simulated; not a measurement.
{"formula": "SrGaGeH", "space_group": "P3m1", "property": "Seebeck coefficient against doping and temperature", "of": {"carriers": "holes"}, "method": {"name": "Boltzmann equation at a constant relaxation time, on r²SCAN's bands with spin–orbit coupling", "program": "The DFT code and BoltzTraP2 26.3.1", "known_error": "In our tests on 18 doped crystals with gaps under 1 eV in r²SCAN, it missed 76 measured coefficients by 24 μV/K in the median, and nine in ten by under 100."}, "notes": ["BoltzTraP2 interpolated the bands from 531 k-points that symmetry leaves distinct, and misses further points near the edges by about 2 meV.", "Each mass is that of one parabolic band with as many holes and the same conductivity or Seebeck coefficient. Those are of the holes alone, and count the undoped crystal's own among them.", "The values without an axis are for grains of all orientations side by side.", "While one sign of carrier conducts, the coefficient depends on how the relaxation time changes with energy, and not on its length. The second set of values has scattering in proportion to the density of states, which in doped crystals missed measurements by more, nearly always falling short, and sometimes had the wrong sign.", "Doping only moves the Fermi level in the static crystal's bands, which is crude at 10²¹ per cm³. Phonon drag and polarons are left out, and whether the crystal can be so doped or so heated isn't calculated."], "caution": "Some of these results are doubtful; see the notes after them.", "values": {"net_doping_per_cm3": [1e+18, 1e+19, 1e+20, 1e+21], "seebeck_coefficient_microvolt_per_K": {"300 K": [408, 222, 87, 32], "600 K": [524, 332, 165, 65], "900 K": [239, 398, 225, 97]}, "seebeck_coefficient_with_scattering_by_density_of_states_microvolt_per_K": {"300 K": [319, 149, 37, 8], "600 K": [435, 244, 89, 18], "900 K": [315, 306, 136, 30]}, "seebeck_coefficient_by_axis_microvolt_per_K": {"a": {"300 K": [406, 221, 87, 33], "600 K": [524, 331, 166, 65], "900 K": [231, 398, 226, 96]}, "c": {"300 K": [420, 230, 87, 29], "600 K": [527, 333, 162, 60], "900 K": [299, 398, 221, 101]}}, "conductivity_over_relaxation_time_1e18_per_ohm_m_s": {"300 K": [0.079, 0.76, 6.4, 52], "600 K": [0.068, 0.67, 6.1, 51], "900 K": [0.1, 0.61, 5.8, 49]}, "conductivity_over_relaxation_time_by_axis_1e18_per_ohm_m_s": {"a": {"300 K": [0.1, 0.99, 8.2, 68], "600 K": [0.088, 0.86, 7.9, 67], "900 K": [0.14, 0.8, 7.6, 64]}, "c": {"300 K": [0.03, 0.3, 2.7, 20], "600 K": [0.027, 0.27, 2.5, 19], "900 K": [0.04, 0.25, 2.3, 19]}}, "undoped_seebeck_coefficient_microvolt_per_K": {"600 K": -212, "900 K": -176}, "undoped_seebeck_coefficient_with_scattering_by_density_of_states_microvolt_per_K": {"600 K": 165, "900 K": 32}, "undoped_seebeck_coefficient_by_axis_microvolt_per_K": {"a": {"600 K": -229, "900 K": -186}, "c": {"600 K": -78, "900 K": -97}}, "undoped_conductivity_over_relaxation_time_1e18_per_ohm_m_s": {"600 K": 0.0037, "900 K": 0.094}, "undoped_conductivity_over_relaxation_time_by_axis_1e18_per_ohm_m_s": {"a": {"600 K": 0.0049, "900 K": 0.12}, "c": {"600 K": 0.0013, "900 K": 0.032}}, "undoped_carriers_of_each_sign_per_cm3": {"600 K": 2.2e+16, "900 K": 5.9e+17}, "fermi_level_below_the_valence_band_top_eV": {"300 K": [-0.05, 0.02, 0.13, 0.42], "600 K": [-0.17, -0.05, 0.11, 0.41], "900 K": [-0.3, -0.14, 0.06, 0.39]}, "conductivity_mass_in_electron_masses": {"300 K": [0.36, 0.37, 0.44, 0.54], "600 K": [0.42, 0.42, 0.46, 0.55], "900 K": [0.46, 0.46, 0.48, 0.58]}, "seebeck_mass_in_electron_masses": {"300 K": [0.51, 0.54, 0.66, 1.1], "600 K": [0.64, 0.65, 0.76, 1.1], "900 K": [0.77, 0.78, 0.85, 1.2]}, "highest_power_factor_over_relaxation_time_1e10_W_per_m_K2_s": {"300 K": 6.3, "600 K": 22, "900 K": 46}, "doping_at_that_power_factor_per_cm3": {"300 K": 4e+20, "600 K": 5e+20, "900 K": 1e+21}, "seebeck_coefficient_at_that_power_factor_microvolt_per_K": {"300 K": 53, "600 K": 86, "900 K": 97}, "with_a_coefficient_of_at_least_100_microvolt_per_K": {"highest_power_factor_over_relaxation_time_1e10_W_per_m_K2_s": {"300 K": 4.7, "600 K": 22, "900 K": 46}, "doping_at_that_power_factor_per_cm3": {"300 K": 7e+19, "600 K": 4e+20, "900 K": 9e+20}, "seebeck_coefficient_at_that_power_factor_microvolt_per_K": {"300 K": 100, "600 K": 100, "900 K": 102}}, "gap_of_these_bands_eV": 0.8}, "structure": {"cell": {"a": 4.212, "c": 4.993}, "sites": [["Sr", "1a", 0, 0, 0], ["Ga", "1b", "1/3", "2/3", 0.4447], ["Ge", "1c", "2/3", "1/3", 0.562], ["H", "1b", "1/3", "2/3", 0.0981]], "relaxed_in": "r²SCAN", "starting_structure": "a calculated one from the Materials Project"}, "ground_state": {"method": "r²SCAN", "program": "dft", "energy_above_hull_meV_per_atom": 0, "magnetic_order": "none"}, "notes_on_the_results": {"notes": ["The undoped crystal's own electrons and holes change the coefficient by 10 μV/K or more up to 10¹⁸ per cm³ at 900 K, and the second set's often at heavier doping and lower temperature too. Those values hang on the gap, and on giving electrons and holes the same relaxation time. r²SCAN usually makes a gap too narrow. HSE06 gives these bands a gap of 0.97 eV.", "The bands have a gap of 0.80 eV, against a gap of 0.85 eV without spin–orbit coupling.", "Within 0.3 eV of their top, the valence bands have maxima at A (one valley), at A (one valley, 0.02 eV lower) and at A (one valley, 0.19 eV lower). Valleys with a barrier of under 15 meV between them count as one.", "The undoped values hang on the gap, and the coefficient above all on the assumption that electrons and holes have the same relaxation time. At 600 and 900 K the two sets disagree even in its sign, so the bands alone don't settle it. At 600 K they hold only for a perfect crystal, since a real one's defects can outnumber so few carriers. At 300 K the gap is too wide for the sums to give them.", "The highest power factor is sought among the dopings of 10¹⁷ to 10²¹ per cm³ that give the coefficient the carriers' own sign, and leave the Fermi level within 0.5 eV of the gap. At 900 K it is still rising at one of those limits. At 300, 600 and 900 K its coefficient is under 100 μV/K in size, so the carriers' own conduction of heat would leave a poor thermoelectric.", "The remaining notes are on the crystal's structure and ground state.", "At its size, the gap in r²SCAN is typically 20 to 40% too narrow, by our tests, and can be under half the real one."]}, "run_times": {"this_property": ["r²SCAN+SOC single point with band energies (4 atoms, 288 k-points, bands at 62 k-points): 29 s on 4 vCPUs (Intel Xeon).", "r²SCAN+SOC single point with band energies, 3 runs (4 atoms, 288 k-points): from 9 s (bands at 134 k-points) to 18 s (bands at 212 k-points) on 16 vCPUs (Intel Xeon), summing to 40 s.", "BoltzTraP2, band interpolation and Boltzmann transport (4 atoms, 10 bands, 531 irreducible k-points): 36 s on 4 vCPUs (AMD EPYC).", "BoltzTraP2, band interpolation and search for valleys (4 atoms, 10 bands, 531 irreducible k-points): 31 s on 4 vCPUs (AMD EPYC).", "Together these used 17 vCPU-minutes."]}}